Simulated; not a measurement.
{"formula": "Zr6GaSn2", "space_group": "P-62m", "property": "relaxed structure and formation energy", "method": {"name": "r²SCAN", "program": "dft", "known_error": "On alloys and other crystals with few anions or none in our tests, it missed measured formation enthalpies by 0.05 eV per atom and volumes by 1.5% on average. Its competing phases and elements may have used one too. Put on one zero, their energies agreed within 0.13 meV per atom in nine of ten, but about one magnetic run in fifty ended in another state."}, "notes": ["A learned potential took the relaxation's first steps, and DFT finished it. No distortion of lower symmetry was looked for, except any that an order of spins or orbitals brings, so the crystal may be unstable against one.", "The values with spin–orbit coupling rest on a further run, with no atom moved. All the others leave it out.", "The hull is built from a list of measured and predicted phases of these elements, in the same method. Most of those were relaxed by a learned potential and then loosely by DFT, which in a few left the potential's cell as it was.", "In our tests the cohesive energies of 22 transition metals missed by 0.4 eV per atom on average, and a compound carries its elements' errors in proportion.", "The states at the Fermi level are averaged over about 0.1 eV.", "A label such as Zr1 counts that element's sites, in the structure's order.", "The formation energy is relative to ω-Zr (lower in r²SCAN than its usual form), α-Ga and grey Sn.", "Our list of phases has no other structure of this formula, so none was compared.", "r²SCAN puts grey tin, the reference for Sn, about 0.1 eV per atom too far below white tin, the metal (against the real difference in Mehl et al., arXiv:2010.07168). So a metal's formation energy can be about 0.1 eV too high for each Sn atom, as our fit to measured intermetallics also finds, with a wide scatter. That changes its energy above the hull only where elemental Sn is a competing phase."], "values": {"formation_energy_eV_per_atom": -0.568, "energy_above_hull_meV_per_atom": 0, "cohesive_energy_eV_per_atom": 5.4, "band_gap_eV": 0.0, "states_at_fermi_level_per_eV_per_atom": 0.69, "unenhanced_sommerfeld_coefficient_mJ_per_K2_per_mol_of_atoms": 1.63, "density_g_per_cm3": 7.08, "volume_Å3_per_atom": 22.26, "magnetic_order": "none", "formation_energy_with_spin_orbit_eV_per_atom": -0.569, "band_gap_with_spin_orbit_eV": 0.0, "states_at_fermi_level_with_spin_orbit_per_eV_per_atom": 0.69, "dimensions_of_bonding": 3, "is_polar": false, "nearest_neighbours_Å": {"Zr–Ga": 2.72, "Zr–Sn": 2.97}, "neighbours": {"Zr1": "4 Sn at 3.06 Å, 1 Ga at 3.09 Å and 6 Zr (4 at 3.32 and 2 at 3.35 Å)", "Zr2": "2 Ga at 2.72 Å, 2 Sn at 2.97 Å and 8 Zr (4 at 3.32, 2 at 3.33 and 2 at 3.35 Å)", "Ga": "9 Zr (6 at 2.72 and 3 at 3.09 Å) [tricapped trigonal prism]", "Sn": "9 Zr (3 at 2.97 and 6 at 3.06 Å)"}, "shortest_distances_of_other_pairs_Å": {"Ga–Ga": 3.85, "Sn–Sn": 3.85}, "lowest_mixture_of_other_formulas": [{"formula": "Zr5GaSn2", "space_group": "I4/mcm", "share_of_atoms": 0.889, "formation_energy_eV_per_atom": -0.638, "structure_is_by_analogy": true}, {"formula": "Zr", "share_of_atoms": 0.111}], "energy_above_that_mixture_meV_per_atom": 0}, "structure": {"cell": {"a": 7.753, "c": 3.849}, "sites": [["Zr", "3f", 0.3982, 0, 0], ["Zr", "3g", 0.7523, 0, 0.5], ["Ga", "1a", 0, 0, 0], ["Sn", "2d", "1/3", "2/3", 0.5]], "relaxed_in": "r²SCAN", "before_relaxation": {"source": "a calculated one from the Open Quantum Materials Database", "space_group": "P-62m", "cell": {"a": 7.772, "c": 3.85}, "sites": [["Zr", "3f", 0.3971, 0, 0], ["Zr", "3g", 0.751, 0, 0.5], ["Ga", "1a", 0, 0, 0], ["Sn", "2d", "1/3", "2/3", 0.5]]}}, "notes_on_the_results": {"notes": ["The relaxed crystal is itself among the listed phases, one from OQMD.", "No lower state came from starting with parallel or opposed spins."]}, "run_times": {"relaxation_and_ground_state": ["The learned potential PET-MAD, first guess at the structure, which DFT may not use (9 atoms): 26 s on 4 vCPUs (AMD EPYC).", "r²SCAN single point, 11 runs (9 atoms): from 9 s (225 k-points, light settings) to 46 s (225 k-points, spin-polarised, light settings) on 4 vCPUs (AMD EPYC), summing to 4.5 min.", "r²SCAN single point, 2 runs (18 atoms, spin-polarised, light settings): 22 s (5×5×5 k-mesh) and 27 s (162 k-points) on 16 vCPUs (AMD EPYC).", "r²SCAN relaxation (9 atoms, 250 k-points, 6 steps): 28 s on 4 vCPUs (AMD EPYC).", "r²SCAN single point with band energies (9 atoms, 250 k-points, bands at 128 k-points): 11 s on 16 vCPUs (AMD EPYC).", "r²SCAN single point with density of states (9 atoms, 128 k-points, 1,024-point k-mesh for the density of states): 23 s on 4 vCPUs (AMD EPYC).", "r²SCAN+SOC single point with density of states (9 atoms, 128 k-points, 1,024-point k-mesh for the density of states): 34 s on 16 vCPUs (AMD EPYC).", "Together these used 48 vCPU-minutes."]}}